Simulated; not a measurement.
{"formula": "Cu3CrF8", "space_group": "C2", "property": "lattice thermal conductivity", "of": {"temperature_K": 300}, "method": {"name": "harmonic phonons by finite displacements in r²SCAN+U", "program": "Our DFT code for the forces and phonopy 4.13 for the interpolation, with our own scripts for the force constants and sums", "known_error": "In our tests of r²SCAN, 11 of 136 crystals with a measured structure had an imaginary mode, and in 7 crystals whose lowest mode was at 20i to 73i cm⁻¹, VASP's lay within 9 cm⁻¹ of it."}, "notes": ["The electrons are smeared by 0.15 eV, which weakens any anomaly that comes from the Fermi surface.", "r²SCAN can invent an imaginary mode in a magnetic metal: in our test it gave a stable ferromagnet (hcp Co) a large one, in two programs.", "The k-points can move a metal's low modes far: in our tests a denser mesh raised one by half in one metal, and made a large imaginary one real in another.", "Wavevectors q are in the reciprocal axes of the conventional cell. After ≡ comes the shortest equivalent one.", "The remaining notes are on the crystal's structure and ground state.", "r²SCAN+U can choose the wrong magnetic order, or give one to a crystal that really has none.", "With a U, an order of the d orbitals can distort a crystal far more than it really does."], "caution": "Some of these results are doubtful; see the notes after them.", "structure": {"cell": {"a": 5.27, "b": 9.763, "c": 6.035, "beta": 93.07}, "sites": [["Cu", "2a", 0, 0, 0], ["Cu", "4c", 0.2415, 0.2507, 0.7566], ["Cr", "2b", 0, 0.9875, 0.5], ["F", "2a", 0, 0.1974, 0], ["F", "2a", 0, 0.7995, 0], ["F", "2b", 0, 0.1877, 0.5], ["F", "2b", 0, 0.7913, 0.5], ["F", "4c", 0.2253, 0.003, 0.7585], ["F", "4c", 0.235, 0.4741, 0.6978]], "relaxed_in": "r²SCAN+U (U = 1 eV on Cr)", "starting_structure": "a calculated one from the Alexandria database"}, "values": {"conductivity_W_per_m_K": null}, "ground_state": {"method": "r²SCAN+U", "program": "our DFT code", "energy_above_hull_meV_per_atom": 98, "magnetic_order": "ferrimagnetic"}, "notes_on_the_results": {"notes": ["No conductivity was calculated, since the Boltzmann equation needs every phonon to be real.", "There are imaginary modes at 2 of the 6 wavevectors that were calculated. The lowest calculated mode is 65i cm⁻¹ at the zone-boundary point q = (1, 0, 0) ≡ (0, 1, 0). It has 79% of its kinetic energy on F and 13% on Cu. F moves furthest. So the crystal, as calculated, would distort at 0 K, unless zero-point motion prevents it. Heat can make such a structure stable, which harmonic phonons can't show.", "Its d or f orbitals are ordered, and how its modes split depends on which of their states the search found.", "The remaining notes are on the crystal's structure and ground state.", "The crystal's relaxation began in space group C222 with 12 atoms in the primitive cell, and didn't keep that symmetry.", "The crystal comes out as a metal with its U, which suits insulators: a U favours moments, and an order of charges or orbitals that would open a gap can be missed."]}, "run_times": {"this_property": ["Our DFT code, r²SCAN+U single point, 230 runs (spin-polarised): from 55 s (24 atoms, 240 k-points) to 22 min (48 atoms, 280 k-points) on 16 vCPUs, summing to 20 h.", "phonopy, phonon spectrum and thermal properties from given force constants (12 atoms): 3 s on 4 vCPUs (Intel Xeon).", "phonopy, phonon density of states from given force constants (12 atoms): 2 s on 4 vCPUs (Intel Xeon).", "Together these used 313 vCPU-hours."]}}